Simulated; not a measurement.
{"formula": "BiOI", "space_group": "P4/nmm", "property": "relaxed structure and ground state", "method": {"name": "RPBE", "program": "dft", "in_general": "The crystal is relaxed with density functional theory in a plane-wave PAW code, using RPBE, a GGA functional, with spin. DFT starts from a learned potential's guess (PET-MAD or PET-OMat) where that lies near the starting structure, and from the starting structure too where the guess goes far. A few collinear magnetic orders are tried wherever a moment survives, and the relaxation keeps the starting symmetry unless such an order lowers it. All this is at 0 K, for perfectly ordered crystals, without zero-point energy, spin–orbit coupling, a Hubbard U or long-range dispersion forces.", "caveats": ["Spin–orbit coupling, which is left out, may narrow or close this gap. In our tests on 266 insulators with bismuth, pooled over methods from PBE and r²SCAN to hybrids and G₀W₀, it took 0.45 eV off the gap in the median, and up to 1.7."]}, "caution": "Some of these results are doubtful; see the notes after them.", "values": {"volume_Å3_per_atom": 31.79, "density_g_per_cm3": 6.13, "formation_energy_eV_per_atom": -0.855, "band_gap_eV": 1.5, "least_direct_gap_eV": 1.86, "magnetic_order": "none"}, "structure": {"origin_choice": 2, "cell": {"a": 4.072, "c": 11.505}, "sites": [["Bi", "2c", 0.25, 0.25, 0.1079], ["O", "2a", 0.75, 0.25, 0], ["I", "2c", 0.25, 0.25, 0.7261]], "relaxed_in": "RPBE", "starting_structure": "a measured one from the Crystallography Open Database", "before_relaxation": {"space_group": "P4/nmm", "origin_choice": 2, "cell": {"a": 3.994, "c": 9.155}, "sites": [["Bi", "2c", 0.25, 0.25, 0.1336], ["O", "2a", 0.75, 0.25, 0], ["I", "2c", 0.25, 0.25, 0.6659]]}}, "measured": ["Measured at 295 K: a = 3.994 Å and c = 9.155 Å (Kandanapitiye et al., Inorganic Chemistry, 2014; COD 4341500). The relaxed volume is 30.6% larger. In the measured cell, the relaxed fractional coordinates put every atom within 0.56 Å of its measured place."], "notes_on_the_results": {"notes": ["Relaxed BiOI: space group P4/nmm, 6 atoms in the primitive cell, 31.79 Å³ per atom, 6.13 g/cm³", "Neighbours: Bi has 4 O at 2.38 Å and 4 I at 3.46 Å [BiO₄I₄ square antiprism]. O has 4 Bi at 2.38 Å. I has 4 Bi at 3.46 Å. The shortest Bi–Bi distance is 3.80 Å.", "The strongest bonds, judged by their lengths, form layers, and the shortest contact between those is I–I at 5.95 Å.", "DFT ends in this structure from a learned potential's guess, which lay near the starting structure.", "Formation energy: −0.855 eV per atom, from rhombohedral Bi (space group R-3m), O₂ molecules and solid I₂ (space group Cmce).", "Magnetism: no moments survive from a start with parallel spins.", "Band gap (RPBE): 1.50 eV, indirect, from a point near k = (0.47, 0, 0.49) to Γ. The least direct gap is 1.86 eV, at Γ. Spin–orbit coupling, which is left out, may narrow or close this gap. In our tests on 266 insulators with bismuth, pooled over methods from PBE and r²SCAN to hybrids and G₀W₀, it took 0.45 eV off the gap in the median, and up to 1.7. Here k is in the reciprocal axes of the conventional cell."], "on_the_method": {"caveats": ["Its layers, chains or molecules are all but unbound in this functional, so its volume probably depends on where the relaxation stopped."]}}, "run_times": {"this_calculation": ["RPBE single point (6 atoms, 64 k-points, spin-polarised): 6 s on 4 vCPUs (AMD EPYC).", "RPBE relaxation, 3 runs (6 atoms): from 5 s (196 k-points, 2 steps) to 13 s (50 k-points, 6 steps) on 4 vCPUs (AMD EPYC), summing to 31 s.", "RPBE single point with band energies, 3 runs (6 atoms, 50 k-points): from 4 s (bands at 17 k-points) to 9 s (bands at 59 k-points) on 4 vCPUs (AMD EPYC), summing to 17 s.", "Together these used 3.6 vCPU-minutes."]}}